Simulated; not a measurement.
{"formula": "PdZrTe3", "space_group": "P2_1/m", "property": "Bader charges", "method": {"name": "r²SCAN+rVV10, with Bader's analysis of the density", "program": "our DFT code", "known_error": "In our tests on over 100 crystals, our DFT code's and VASP's mean charges of an element differed by 0.01 e in the median, and by about 0.3 e at most, in perchlorates, where our DFT code's match a calculation with all the electrons."}, "notes": ["Sites are numbered by element in the order of the structure's list, and are given only where an element's atoms differ by 0.05 e or more.", "A Bader charge is not an oxidation state: in a salt it's usually smaller, and in an alloy it also counts how the atoms share the space.", "Our own script averages the atoms' charges, and gives any maximum of the density on a bond between two like atoms of a non-metal or metalloid to those atoms.", "Electrons between the atoms, as in an electride, count as an atom's unless the density has a maximum there.", "The values leave out spin–orbit coupling."], "structure": {"cell": {"a": 6.364, "b": 3.946, "c": 10.952, "beta": 94.31}, "sites": [["Pd", "2e", 0.0068, 0.25, 0.0913], ["Zr", "2e", 0.9679, 0.25, 0.6943], ["Te", "2e", 0.2696, 0.25, 0.9028], ["Te", "2e", 0.3395, 0.25, 0.2589], ["Te", "2e", 0.7808, 0.25, 0.4316]], "relaxed_in": "r²SCAN+rVV10", "starting_structure": "a calculated one from the Alexandria database"}, "values": {"mean_charges_e": {"Pd": -0.35, "Zr": 1.7, "Te": -0.45}, "charges_of_unlike_sites_e": {"Te1": -0.12, "Te2": -0.52, "Te3": -0.71}, "mean_basin_volumes_Å3": {"Pd": 19.7, "Zr": 14.8, "Te": 34.2}}, "ground_state": {"method": "r²SCAN+rVV10", "program": "our DFT code", "energy_above_hull_meV_per_atom": 87, "magnetic_order": "none"}, "run_times": {"this_property": ["Our DFT code, r²SCAN+rVV10 single point with Bader charges (10 atoms, 324 k-points): 18 s on 16 vCPUs (AMD EPYC)."]}}